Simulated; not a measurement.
{"formula": "In2TiO5", "space_group": "Pnma", "property": "point defect", "of": {"defect": "Nb on Ti's site"}, "method": {"name": "HSE06 supercell at one k-point, with the atoms held where r²SCAN left them after a search in PBEsol, and corrected for its size", "program": "VASP 6.6.1, with our DFT code for the band gap and the permittivities, and pydefect 0.10.1 for the correction", "known_error": "Twenty donors' levels were 0.13 eV from measured ones on average, but the eight deeper than 0.1 eV were 0.3 off and the worst 1.2."}, "notes": ["Charges from +1 to −1 were calculated, in a supercell of 128 atoms whose images lie 10.1 Å apart. There, at one mean-value k-point, away from Γ, VASP relaxed eight defect structures with PBEsol, and then, with r²SCAN, the best at each charge that the defect held. A relaxation stops, often at its first step in the second functional, once it is predicted to gain under 4 meV more in the first or 8 meV in the second, and that gain is counted. One that runs out of steps may have up to 50 meV left. The size correction (after Kumagai and Oba) uses a static permittivity of 18 to 28 by axis.", "Only the nearest neighbours are listed, so longer bonds may be left out.", "A shallow level's depth isn't the hybrid's own, since the model takes its mass and permittivity from the study in r²SCAN. In such a compound of Ti, HSE06's gap may be too wide as well as too narrow, and the levels' depths err with it.", "The remaining notes are on the crystal's structure and ground state.", "The gap in r²SCAN is typically 20 to 30% too narrow, by our tests."], "caution": "Some of these results are doubtful; see the notes after them.", "values": {"host_band_gap_eV": 3.69, "stable_charges": [1, 0], "transition_levels": [{"charges": "+1/0", "above_valence_band_eV": 3.69, "below_conduction_band_eV": 0.0, "kind": "shallow donor"}]}, "structure": {"cell": {"a": 7.277, "b": 3.5, "c": 14.955}, "sites": [["In", "4c", 0.0999, 0.25, 0.0835], ["In", "4c", 0.1725, 0.25, 0.7395], ["Ti", "4c", 0.1088, 0.25, 0.4222], ["O", "4c", 0.2411, 0.25, 0.3195], ["O", "4c", 0.3464, 0.25, 0.4957], ["O", "4c", 0.3714, 0.25, 0.1487], ["O", "4c", 0.4264, 0.25, 0.9545], ["O", "4c", 0.4391, 0.25, 0.6756]], "relaxed_in": "r²SCAN", "starting_structure": "a calculated one from the Materials Project"}, "ground_state": {"method": "r²SCAN", "program": "our DFT code", "energy_above_hull_meV_per_atom": 0, "magnetic_order": "none"}, "notes_on_the_results": {"notes": ["VASP then ran HSE06 on two of the defect's structures and on the perfect cell, with the atoms held. Those are the states that were stable in r²SCAN or might become so, and the hybrid hasn't tested any other charge. The valence-band top is the perfect cell's highest level, moved by r²SCAN's step from its k-point to the true top, and the gap of 3.7 eV is HSE06's by our DFT code.", "As the Fermi level rises through the gap, the defect's charge goes from +1 to 0. (+1/0) is shallow: no deeper state of its electron was found, and a hydrogen-like model with a calculated band mass of 0.32 free-electron masses binds it by under 0.01 eV. No negative state was found to be stable in the gap.", "Counting from the valence-band top, the study from r²SCAN's energies, in the same gap, has (+1/0) shallow, under 0.01 eV from the conduction-band bottom by a hydrogen-like model.", "At a charge of +1, it has 6 O at 1.88 to 2.26 Å, where Ti had 6 O at 1.81 to 2.27 Å.", "In HSE06 some of the charge is in a band at a charge of 0, so that state is left out.", "Where Nb has a partly filled d or f shell, its levels are less sure, since its structures and spins are r²SCAN's, and a hybrid too can misplace such a shell. At a charge of −1 the extra electrons spread widely from each of the search's usual starting structures that settled in PBEsol, whose conduction band lies too low. So four distorted starting structures were relaxed again at a k-point where that band lies 0.78 eV higher. None gave a settled structure with those electrons localised in the gap. A DX centre isn't ruled out.", "These further numbers aren't settled. A state at a charge of 0 isn't counted, since some of the charge is in a band. If it is counted, then by HSE06's own states, at +1 and 0, (+1/0) lies 0.35 eV inside the conduction band. The energy of so spread an electron depends on the cell. At its one k-point, the perfect crystal's lowest empty level lies 0.53 eV above the conduction-band bottom, and the electron gains up to 0.09 eV by exchange with itself."]}, "run_times": {"this_property": ["Our DFT code, r²SCAN single point (32 atoms, 30 k-points): 18 s on 4 vCPUs (AMD EPYC).", "Our DFT code, HSE06 single point with band energies (32 atoms, 30 k-points, bands at 3 k-points): 3.9 min on 16 vCPUs (AMD EPYC).", "Our DFT code, r²SCAN single point with band energies (32 atoms, 64 k-points, bands at 4 k-points): 13 s on 16 vCPUs (AMD EPYC).", "Our DFT code, r²SCAN DFPT Γ-point phonons, permittivity and Born charges with their ground state (32 atoms, 42 k-points, further k-points of its own for the field's response): 1.8 min on 16 vCPUs (AMD EPYC).", "pydefect, finite-size charge corrections, 12 runs: 2 to 3 s each on 4 vCPUs, summing to 27 s.", "Its runs, timed or not, include those on the perfect crystal, and the semilocal search for the defect's structures."]}}